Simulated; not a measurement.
{"formula": "La3MoO7", "space_group": "Pmn2_1", "property": "surface energy and band edges", "of": {"face": "(0 1 0)", "terminations": ["La2O3, with 2 O at 1.64 Å beneath it as cut", "2 O, with LaMo at 0.29 Å beneath it as cut"]}, "method": {"name": "r²SCAN+U (U = 2.7 eV on Mo) on a slab", "program": "dft"}, "notes": ["Those differ slightly, which adds to the error of any difference between the runs, and can by itself fail a check.", "The cut breaks 14.1 La–O (2.44 to 2.55 Å) and 2.4 Mo–O (1.99 to 2.02 Å) bonds per nm², for the two new faces together.", "The slab's two sides differ, so its energy and stress are their means, and any pair of numbers is in the order of the terminations.", "In the slab's middle, the orbitals that have a U started from the crystal's own filling. Near its faces they went on from a thinner slab's, which had started from that too. The free atoms were slightly shaken. The outer ions' other fillings weren't searched, and one may lie lower.", "The slab is bare and stoichiometric. A learned potential (PET-OMat) chose its cut and starting positions, from which r²SCAN+U relaxed it, with its middle held.", "The remaining notes are on the crystal's structure and ground state.", "The gap in r²SCAN+U may be too narrow, but a U on Mo or W can also open a gap in a crystal that is really a metal.", "r²SCAN+U can choose the wrong magnetic order, or give one to a crystal that really has none.", "A U can give moments to a compound with one d electron that really has none, as it does the metal SrVO₃, and VO₂, whose ions really pair.", "With a U, an order of the d orbitals can distort a crystal far more than it really does."], "caution": "Some of these results are doubtful; see the notes after them.", "structure": {"cell": {"a": 11.149, "b": 7.716, "c": 7.625}, "sites": [["La", "2a", 0, 0.2414, 0], ["La", "2a", 0, 0.7419, 0.0624], ["La", "4b", 0.2216, 0.499, 0.73], ["La", "4b", 0.2244, 0.9982, 0.3407], ["Mo", "2a", 0, 0.2534, 0.5319], ["Mo", "2a", 0, 0.7527, 0.5366], ["O", "2a", 0, 0.0043, 0.4631], ["O", "2a", 0, 0.5037, 0.6081], ["O", "4b", 0.12, 0.7139, 0.344], ["O", "4b", 0.1214, 0.2148, 0.7324], ["O", "4b", 0.1259, 0.7906, 0.7065], ["O", "4b", 0.1311, 0.4956, 0.0109], ["O", "4b", 0.1316, 0.9974, 0.0641], ["O", "4b", 0.1336, 0.2922, 0.3842]], "relaxed_in": "r²SCAN+U (U = 2.7 eV on Mo)", "starting_structure": "a calculated one from the Materials Project", "slab": {"atoms": 132, "thickness_A": 23.1, "surface_cell": {"a": 7.62, "b": 11.15, "gamma": 90.0}}}, "values": {"mean_surface_energy_J_per_m2": null, "ionisation_energy_eV": null, "electron_affinity_eV": null}, "ground_state": {"method": "r²SCAN+U", "program": "dft", "energy_above_hull_meV_per_atom": 6, "magnetic_order": "ferromagnetic", "kind_of_order_is_decided_in_this_method": false}, "notes_on_the_results": {"notes": ["The slab, or the cell that it's set against, may not have kept the crystal's state of spins and orbitals. So its figures are unreliable, and none is given as a value.", "The remaining notes are on the crystal's structure and ground state.", "The crystal's relaxation began in space group Pnma with 44 atoms in the primitive cell, and didn't keep that symmetry.", "The crystal lies 6 meV per atom above another structure of this formula, one from the Materials Project in space group P2_12_12_1.", "The magnetic order is undecided, since the lowest states are too close to rank with confidence.", "The gap depends on the order: in r²SCAN+U and on the same k-points, another state, with opposed spins and no net moment, has a gap that is 0.10 eV wider."], "on_the_method": {"known_error": "None applies, since it gives no value."}}, "run_times": {"this_property": ["The learned potential PET-OMat, first guess at the structure, which DFT may not use (44 atoms): 17 s on 4 vCPUs (AMD EPYC).", "The learned potential PET-OMat, screening and relaxations of candidate slabs, 4 runs: from 5.2 min (at most 96 atoms, 1 face) to 20 min (at most 200 atoms, 7 faces) on 16 vCPUs (Intel Xeon), summing to 48 min.", "r²SCAN+U single point, 4 runs (132 atoms, spin-polarised, cell with vacuum): from 28 min (6 k-points) to 4.3 h (28 k-points) on 32 vCPUs, summing to 7.3 h.", "r²SCAN+U single point, 18 runs (spin-polarised): from 33 s (44 atoms, 24 k-points) to 12 min (132 atoms, 6 k-points, cell with vacuum) on 16 vCPUs (AMD EPYC), summing to 86 min.", "r²SCAN+U relaxation in a fixed cell, 10 runs (spin-polarised): from 4.3 min (44 atoms, 24 k-points, 13 steps) to 25 min (88 atoms, 6 k-points, cell with vacuum, 16 steps) on 16 vCPUs (AMD EPYC), summing to 2.0 h.", "r²SCAN+U relaxation in a fixed cell (132 atoms, 6 k-points, spin-polarised, cell with vacuum, 9 steps): 10 min on 32 vCPUs (AMD EPYC).", "r²SCAN+U single point with band energies, 2 runs (spin-polarised): 34 s (44 atoms, 18 k-points, bands at 1 k-point) and 16 min (132 atoms, 12 k-points, bands at 17 k-points, cell with vacuum) on 16 vCPUs (AMD EPYC).", "HSE06 single point with band energies (44 atoms, 18 k-points, bands at 2 k-points, spin-polarised): 3.2 min on 32 vCPUs (AMD EPYC).", "PBEsol+U single point, 2 runs (44 atoms, 4 k-points, spin-polarised): 26 to 30 s each on 4 vCPUs.", "PBEsol+U search for the lowest filling of the orbitals (44 atoms, 4 k-points, spin-polarised, light settings): 11 min on 4 vCPUs (AMD EPYC).", "HSE06 single point with band energies (44 atoms, 18 k-points, bands at 2 k-points, spin-polarised): 17 min on 32 vCPUs (AMD EPYC).", "Together these used 322 vCPU-hours.", "These runs were for 7 cuts of its faces together."]}}